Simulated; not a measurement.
{"formula": "SrCrO4", "space_group": "I4_1/a", "property": "doping limits", "method": {"name": "r²SCAN supercells of the charged native defects, at one k-point, corrected for their size, and set against HSE06's band edges", "program": "VASP 6.6.1, with our DFT code for the band edges and the permittivity, and pydefect 0.10.1 for the correction", "known_error": "Where two crystals' limits differed by 0.75 eV or more, the one with the lower value had reached the higher measured carrier density in 26 of 26 p-type pairs, mostly against three oxides, and 36 of 47 n-type ones, and in wide gaps the limits can be too hopeful by 0.7 eV or more."}, "notes": ["The limits are from vacancies of Sr, Cr and O; the vacancy of a whole CrO₄ ion; interstitial Sr, Cr and O; the antisites O on Sr, O on Cr, Sr on O, Cr on O and Cr on Sr. Net charges are in brackets, with any spin. With its electrons paired, each is taken at its usual charges, or, if it has none, at growing charges of both signs, up to one that is too great for it, and beyond 4 only as far as its ions' full charges lead. Unpaired electrons are tried where one of those states has a level for them. A listed state needn't be the defect's stable one anywhere in the gap, and at a high charge may include carriers that the host traps beside it. No molecular ion was calculated as an interstitial. The supercell has 60 atoms, and its images lie 10.3 Å apart. There, at one mean-value k-point, away from Γ, VASP relaxed 80 defect structures with PBEsol, and then, with r²SCAN, each defect's best at each charge that it held. A relaxation stops, often at its first step in the second functional, once it is predicted to gain under 4 meV more in the first or 8 meV in the second, and that gain is counted. One that runs out of steps may have up to 50 meV left. The size correction (after Kumagai and Oba) uses a static permittivity of 8.1 to 12.0 by axis.", "A limit is the Fermi level at which the first of these native defects costs nothing, and says nothing of whether a dopant dissolves or is shallow.", "Aligned by the mean electrostatic potential, HSE06's valence-band top lies 0.68 eV below r²SCAN's, and its conduction-band bottom 0.47 eV above r²SCAN's, whose gap is 2.70 eV with the supercell's settings. HSE06 can make a gap this wide too narrow, and both limits too hopeful. In our tests the limits were up to 0.7 eV too hopeful in main-group oxides and nitrides, and the gaps fell shortest in salts, while those of titanates and a tantalate were about right. The chemical potentials are bounded by the crystal's competing phases, calculated in our DFT code with r²SCAN at 0 K, and by O₂ at 1000 K and 1 bar, with free energies from CODATA and the NIST-JANAF tables. Any lower form of its own formula is ignored.", "The remaining notes are on the crystal's structure and ground state.", "In a chromate or an alkali metal's vanadate, the gap in r²SCAN can be too wide, as four were by 15 to 23% in our tests."], "caution": "Some of these results are doubtful; see the notes after them.", "values": {"host_band_gap_eV": 3.85, "p_type_limit_above_valence_band_eV": 1.77, "n_type_limit_below_conduction_band_eV": -0.62, "growth_for_these_limits": "the best for each doping", "are_only_lower_bounds": true}, "structure": {"origin_choice": 2, "cell": {"a": 5.189, "c": 12.325}, "sites": [["Sr", "4a", 0, 0.25, 0.125], ["Cr", "4b", 0, 0.25, 0.625], ["O", "16f", 0.1067, 0.0101, 0.6995]], "relaxed_in": "r²SCAN", "starting_structure": "a calculated one from the Open Quantum Materials Database"}, "ground_state": {"method": "r²SCAN", "program": "our DFT code", "energy_above_hull_meV_per_atom": 14, "magnetic_order": "none"}, "notes_on_the_results": {"notes": ["p-type limit: 1.77 eV, counted from the valence-band top into the gap. With the Fermi level there, the CrO₄ vacancy (2+) costs nothing. This is in the growth that favours p-type doping most, with chemical potentials, counted from the elements at 0 K, of −6.40 eV for Sr, −4.44 eV for Cr and −1.10 eV for O, in equilibrium with O₂ gas at 1000 K and 1 bar and solid Cr₂O₃ from the Materials Project.", "In that growth, with the Fermi level at the valence-band top, the formation energies, in the order in which the donors would pin it, are −3.54 eV for the CrO₄ vacancy (2+), −3.12 eV for the O vacancy (2+), −3.10 eV for Cr on O (3+, spin 5/2), −0.91 eV for the O vacancy (+, spin 1/2), −1.29 eV for Cr on Sr (3+, spin 1/2), −0.96 eV for Cr on Sr (4+), 0.30 eV for interstitial Sr (2+), 1.30 eV for Cr on O (2+, spin 2), 4.45 eV for O on Cr (4+), 5.12 eV for O on Cr (3+, spin 1/2), 4.37 eV for O on Cr (2+, spin 1), 2.72 eV for interstitial Sr (+, spin 1/2), 5.01 eV for O on Cr (+, spin 1/2) and 6.30 eV for O on Sr (+, spin 1/2). Where a defect costs more at a greater charge, by these energies it never takes that charge with the Fermi level in the gap. For a lower form of interstitial Sr (2+), interstitial Cr (6+), Sr on O (4+), Cr on O (4+), Cr on O (6+), Cr on O (8+) and Cr on O (+) there is only a rough estimate from PBEsol, by which each would pin the Fermi level later. Around the CrO₄ vacancy (2+), its 8 nearest Sr (at first 3.67 to 4.03 Å away) move about 0.1 Å outwards, and its 4 nearest Cr (at first 4.03 Å away) move about 0.15 Å inwards, counted from where the ion's middle was.", "n-type limit: −0.62 eV, counted from the conduction-band bottom into the gap, and so inside the band. Only with the Fermi level there would the Sr vacancy (2−) cost nothing. In a gap this wide, the error in that edge leaves it open whether n-type doping is hindered. This is in the growth that favours n-type doping most, with chemical potentials, counted from the elements at 0 K, of −4.78 eV for Sr, −3.47 eV for Cr and −1.75 eV for O, in equilibrium with solid Sr₃Cr₂O₈ from the Materials Project and solid Cr₂O₃ from the Materials Project.", "In that growth, with the Fermi level at the conduction-band bottom, the formation energies, in the order in which the acceptors would pin it, are 1.24 eV for the Sr vacancy (2−), 2.28 eV for interstitial O (2−), 10.94 eV for the Cr vacancy (7−, spin 1/2), 9.52 eV for the Cr vacancy (6−), 8.88 eV for the Cr vacancy (5−, spin 1/2), 7.72 eV for O on Sr (4−), 4.66 eV for O on Sr (2−), 9.46 eV for O on Cr (4−), 2.90 eV for interstitial O (−, spin 1/2), 8.98 eV for O on Cr (3−, spin 1/2), 9.04 eV for O on Cr (2−, spin 1), 4.63 eV for the Sr vacancy (−, spin 1/2), 6.21 eV for O on Sr (−, spin 1/2) and 9.43 eV for O on Cr (−, spin 1/2). Where a defect costs more at a greater charge, by these energies it never takes that charge with the Fermi level in the gap. Around the Sr vacancy (2−), its 8 nearest O (at first 2.61 Å away) move about 0.15 Å outwards.", "O on Sr (2+) is left out, since it doesn't hold that charge here, and takes electrons from the valence band or from distant atoms. Sr on O (2+), O on Sr (3−), O on Cr (6−), Sr on O (2−), Cr on O (2−) and Cr on O (−) are left out, since each doesn't hold that charge here, and gives electrons to the conduction band or to distant atoms. O on Cr (5−) is left out, since it gave no energy, so a limit may in truth lie deeper in the gap. Whether a defect holds a charge was tested only in PBEsol or r²SCAN, so a state that is left out might be held with the Fermi level between r²SCAN's band edge and HSE06's. The n-type limit lies beyond r²SCAN's own band edge, so such a state could pin the Fermi level sooner. One of the runs for each of Cr on O (2−) and Cr on O (−) gave no usable energy, so a cheaper form may have been missed. A hole or an electron in a wide orbital that is made of a band's own states is taken to move with that band's edge from r²SCAN to HSE06. The formation energies above include that change, which is 0.68 eV for O on Sr (+, spin 1/2) and 0.68 eV for the Sr vacancy (−, spin 1/2).", "A self-trapped electron in the perfect crystal, which isn't counted here, costs nothing with the Fermi level 0.63 eV below the conduction-band bottom, so by this method it pins the Fermi level there first.", "The remaining notes are on the crystal's structure and ground state.", "The crystal lies 14 meV per atom above another structure of this formula, a measured one (COD 9014695) in space group P2_1/c."]}, "run_times": {"this_property": ["Our DFT code, r²SCAN single point (12 atoms, 75 k-points): 6 s on 4 vCPUs (Intel Xeon 6975P-C).", "Our DFT code, HSE06 single point with band energies (12 atoms, 75 k-points, bands at 2 k-points): 30 s on 16 vCPUs (Intel Xeon).", "Our DFT code, r²SCAN single point with band energies (12 atoms, 128 k-points, bands at 4 k-points): 11 s on 4 vCPUs (Intel Xeon).", "Our DFT code, r²SCAN DFPT Γ-point phonons, permittivity and Born charges with their ground state (12 atoms, 128 k-points, further k-points of its own for the field's response): 23 s on 16 vCPUs (AMD EPYC).", "pydefect, finite-size charge corrections, 116 runs: 1 to 4 s each on 4 vCPUs, summing to 4.7 min.", "Its runs, timed or not, include those on the perfect crystal, and any on an element, but not those behind its hull of competing phases."]}}